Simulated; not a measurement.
{"formula": "BiCrO3", "space_group": "C2/c", "property": "refractive index and optical absorption", "method": {"name": "r²SCAN+U by independent particles, moved to HSE06's gap, without excitons, local fields, phonons or spin–orbit coupling", "program": "dft", "known_error": "We have no test on magnets, and in our tests on 54 other crystals with direct gaps over 1.2 eV, it missed the refractive index measured below the gap by 3% on average."}, "notes": ["In a magnet one shift for all transitions is crude, and those within an ion's own shell, which colour many such crystals, are missing. If p, d or f levels of Bi form a band edge, spin–orbit coupling mixes them, which can brighten a weak or forbidden transition, though not one that parity forbids, and can shrink the spread between polarisations.", "Spin–orbit coupling, which is left out, narrows the band gap by an estimated 0.29 eV, and may move the onsets by as much.", "The onsets share the error of HSE06's gap. In our tests on 44 magnetic insulators of 3d metals, HSE06 missed the measured gap, mostly an edge of absorption, by 0.7 eV on average, and was usually too wide.", "The remaining notes are on the crystal's structure and ground state.", "The measured crystal that matches it was made under high pressure, and may be only metastable at normal pressure.", "In our tests on oxides, the gap in r²SCAN with a U missed measured ones by 0.5 eV on average, and was about as often too wide as too narrow.", "With spin–orbit coupling a gap in r²SCAN+U is usually too narrow, so it needn't be nearer the real one than the gap without.", "r²SCAN+U can choose the wrong magnetic order, or give one to a crystal that really has none."], "caution": "The crystal's structure or ground state is in some doubt; see the notes after the results.", "structure": {"cell": {"a": 9.49, "b": 5.506, "c": 9.626, "beta": 108.71}, "sites": [["Bi", "8f", 0.1333, 0.2098, 0.6308], ["Cr", "4c", 0.25, 0.25, 0], ["Cr", "4e", 0, 0.2391, 0.25], ["O", "8f", 0.0861, 0.1968, 0.0863], ["O", "8f", 0.1449, 0.0238, 0.8419], ["O", "8f", 0.1543, 0.4718, 0.3668]], "relaxed_in": "r²SCAN+U (U = 1 eV on Cr)", "starting_structure": "a measured one from the Crystallography Open Database"}, "values": {"refractive_index_at_long_wavelengths": 2.46, "electronic_permittivity": 6.05, "refractive_index_at_589_nm": 2.56, "refractive_index_at_589_nm_by_polarisation": {"along b": 2.53, "at 30° from a": 2.58, "at 48° from c": 2.58}, "birefringence_at_long_wavelengths": 0.046, "birefringence_at_589_nm": 0.055, "abbe_number": 19, "onset_of_direct_absorption_at_1_per_μm_eV": 3.5, "onset_above_band_gap_eV": 0.59, "onset_of_direct_absorption_at_10_per_μm_eV": 4.07, "direct_absorption_at_589_nm_per_μm": 0, "efficiency_of_an_ideal_solar_cell_0.5_μm_thick_by_direct_absorption_percent": 1.3}, "ground_state": {"method": "r²SCAN+U", "program": "dft", "energy_above_hull_meV_per_atom": 20, "magnetic_order": "antiferromagnetic"}, "notes_on_the_results": {"notes": ["Every transition is moved up by 0.88 eV, which makes the least direct gap 3.12 eV, as in HSE06. The band gap in HSE06 is 2.92 eV, and without phonons nothing is absorbed between the two.", "The transition across r²SCAN+U's least direct gap is forbidden or nearly so: its Kane energy 2|p|²/m is under 0.01 eV. The first transition at that point whose mean Kane energy is 1 eV or more lies 0.70 eV higher.", "Direct absorption that is under 1 per μm, but can still matter in a thick piece, begins at the least direct gap of 3.12 eV.", "Some polarisation reaches 1 per μm at 3.40 eV, and at 3.57 eV all of them do, a spread of 0.17 eV. The first polarisation lies at 23° from c and the last along b, 90° apart.", "Up to 10 eV, the mean ε₂, smoothed, has a peak of 10 at 6.8 eV.", "Sunlight (AM1.5G) offers 2.3 mA/cm² above the band gap of 2.92 eV, of which a film 500 nm thick on a mirror, with no reflection at its front, absorbs 0.6 by direct transitions. With only the radiative loss of a perfect absorber with that gap, a film's efficiency would be 1.3%.", "The remaining notes are on the crystal's structure and ground state.", "The ground state's band edges weren't searched for again with spin–orbit coupling, so its gap with that may be too wide."]}, "run_times": {"this_property": ["HSE06 single point with band energies (40 atoms, 16 k-points, bands at 2 k-points, spin-polarised): 64 s on 32 vCPUs (AMD EPYC).", "r²SCAN+U single point with independent-particle optics, 2 runs (40 atoms, 96 k-points, spin-polarised): 2.0 min (1 k-point for the optics, 95 empty bands) and 54 min (148 empty bands) on 16 vCPUs (AMD EPYC).", "Together these used 16 vCPU-hours."]}}